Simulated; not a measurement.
{"formula": "CaNb3O8", "space_group": "Cm", "property": "surface energy and work function", "of": {"face": "(0 0 1)", "terminations": ["O, with 2 O at 0.16 Å beneath it as cut", "2 O, with CaNbO at 0.65 Å beneath it as cut"]}, "method": {"name": "r²SCAN on a slab", "program": "dft", "known_error": "In our r²SCAN tests on four faces of Fe and Ni, work functions were 0.25 to 1.0 eV too low, and Fe's mean surface energy matched measurement; other magnets' are untested."}, "notes": ["The slab was started in the crystal's magnetic order, and no other was tried at the face.", "The surface stress is rough: in our test on one face of a metal, it went from 0.8 to 1.9 N/m with the mesh and the thickness.", "The cut breaks 11.6 Nb–O (2.15 to 2.47 Å) and 3.9 Ca–O (2.54 Å) bonds per nm², for the two new faces together.", "The slab's two sides differ, so its energy and stress are their means, and any pair of numbers is in the order of the terminations.", "The slab is bare and stoichiometric. A learned potential (PET-OMat) chose its cut and starting positions, from which r²SCAN relaxed it, with its middle held. A reconstruction may have been missed, and no other thickness was tried.", "The remaining notes are on the crystal's structure and ground state.", "Without a U, r²SCAN can turn an insulating oxide or halide with moments into a metal.", "r²SCAN can give a metal moments that are too large, or that the real one lacks, and can choose the wrong order."], "caution": "The crystal's structure or ground state is in some doubt; see the notes after the results.", "structure": {"cell": {"a": 13.183, "b": 3.917, "c": 6.931, "beta": 105.27}, "sites": [["Ca", "2a", 0, 0, 0], ["Nb", "2a", 0.0973, 0, 0.5838], ["Nb", "2a", 0.2967, 0, 0.0075], ["Nb", "2a", 0.3896, 0, 0.5821], ["O", "2a", 0.0719, 0, 0.3218], ["O", "2a", 0.1514, 0, 0.914], ["O", "2a", 0.2503, 0, 0.6389], ["O", "2a", 0.3388, 0, 0.2988], ["O", "2a", 0.4255, 0, 0.9027], ["O", "2a", 0.5555, 0, 0.6101], ["O", "2a", 0.8161, 0, 0.0097], ["O", "2a", 0.937, 0, 0.62]], "relaxed_in": "r²SCAN", "starting_structure": "a calculated one from the Alexandria database", "slab": {"atoms": 24, "thickness_A": 13.4, "surface_cell": {"a": 3.92, "b": 6.88, "gamma": 106.5}}}, "values": {"mean_surface_energy_J_per_m2": 0.71, "work_function_eV": [2.73, 4.63], "mean_tensile_surface_stress_averaged_over_directions_N_per_m": 3.1, "outer_atoms_move_out_from_slab_middle_A": [{"O": 0.08}, {"O": 0.14}]}, "ground_state": {"method": "r²SCAN", "program": "dft", "energy_above_hull_meV_per_atom": 97, "magnetic_order": "ferromagnetic", "kind_of_order_is_decided_in_this_method": false}, "notes_on_the_results": {"notes": ["The remaining notes are on the crystal's structure and ground state.", "The magnetic order is undecided, since the lowest states are too close to rank with confidence.", "The gap depends on the order: in r²SCAN and on the same k-points, another state, with opposed spins and no net moment, has a gap of 0.26 eV."]}, "run_times": {"this_property": ["The learned potential PET-OMat, first guess at the structure, which DFT may not use (12 atoms): 13 s on 4 vCPUs (AMD EPYC).", "The learned potential PET-OMat, screening and relaxations of candidate slabs, 3 runs (at most 96 atoms): from 69 s (1 face) to 6.8 min (15 faces) on 16 vCPUs, summing to 10 min.", "r²SCAN relaxation in a fixed cell, 3 runs (spin-polarised, cell with vacuum): from 86 s (24 atoms, 60 k-points, 8 steps) to 16 min (48 atoms, 30 k-points, 15 steps) on 16 vCPUs (Intel Xeon), summing to 22 min.", "r²SCAN single point (24 atoms, 112 k-points, spin-polarised, cell with vacuum): 4.9 min on 4 vCPUs (AMD EPYC 9R45).", "r²SCAN single point, 5 runs (spin-polarised): from 2.1 min (12 atoms, 1,120 k-points) to 15 min (48 atoms, 56 k-points, cell with vacuum) on 16 vCPUs, summing to 35 min.", "r²SCAN single point with band energies (72 atoms, 40 k-points, bands at 17 k-points, spin-polarised, cell with vacuum): 6.3 min on 16 vCPUs (Intel Xeon).", "Together these used 20 vCPU-hours.", "These runs were for 3 cuts of its faces together."]}}